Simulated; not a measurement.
{"formula": "CaLaC", "space_group": "C2/m", "property": "magnetic moments under pressure", "method": {"name": "r²SCAN, from cells of slightly less and more volume with the shape and atoms relaxed, at 0 K", "program": "dft", "known_error": "In our tests of r²SCAN on three strongly magnetic metals, the net moment's fall with pressure was within 12% of the measured one in two of them, but three times too small in YFe₂, and in 29 crystals whose d ln m/d ln V was 1 or more, another meta-GGA found no magnetic order in half, and typically differed by a factor of two in the rest."}, "notes": ["The remaining notes are on the crystal's structure and ground state.", "r²SCAN can give a metal moments that are too large, or that the real one lacks, and can choose the wrong order."], "caution": "The crystal's structure or ground state is in some doubt; see the notes after the results.", "structure": {"cell": {"a": 7.527, "b": 3.866, "c": 13.014, "beta": 95.25}, "sites": [["Ca", "4i", 0.1263, 0, 0.3768], ["La", "4i", 0.3803, 0, 0.1148], ["C", "4i", 0.0797, 0, 0.0279]], "relaxed_in": "r²SCAN", "starting_structure": "a calculated one from the Alexandria database"}, "values": {"log_moment_slope_with_log_volume": -0.26, "hydrostatic_bulk_modulus_GPa": 23.2}, "ground_state": {"method": "r²SCAN", "program": "dft", "energy_above_hull_meV_per_atom": 6, "magnetic_order": "ferromagnetic", "kind_of_order_is_decided_in_this_method": false}, "notes_on_the_results": {"notes": ["With 2% less and more volume (steps of 0.02 in ln V), and the shape and atoms relaxed, in the same magnetic order, the pressure changes by +0.48 and −0.44 GPa, which is a bulk modulus of 23.2 GPa. Each 1% of volume changes a by 0.41%, b by 0.26% and c by 0.34%, and the angles too.", "The integral of the spin density's size, which is 0.30 μB per atom, changes by +0.40% when squeezed and by −0.65% when stretched, so d ln m/d ln V is −0.26. The net moment changes by +0.005 and −0.004 μB per formula unit.", "The remaining notes are on the crystal's structure and ground state.", "The magnetic order is undecided, since a rougher run with opposed spins, which are slight within the atomic spheres, ended near or below parallel spins and wasn't followed up."]}, "run_times": {"this_property": ["r²SCAN relaxation in a fixed cell, 9 runs (6 atoms, 540 k-points, spin-polarised): from 50 s (2 steps) to 1.7 min (5 steps) on 16 vCPUs (AMD EPYC), summing to 10 min."]}}